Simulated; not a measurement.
{"material": "amorphous SiO₂/largely crystalline HfO₂ with an oxide layer of 75% Ta and 25% Cs", "family": "dipole layers between amorphous silica and largely crystalline hafnia", "design": {"dopant": "Ta", "codopant": "Cs", "share": 25}, "added_cations_1e14_per_cm2": {"Cs": 1.81, "Ta": 5.44}, "method": "Learned potentials made this structure. NEP89 quenched the two films, and PET-MAD relaxed them, and then, with every mass set to 25 u, melted the middle of the stack at 5000 K, held it at 3200 K for 4.5 ps, cooled it to 1400 K in 9 ps and then to 100 K, and relaxed it. r²SCAN at 500 eV (PAW, Γ point, dipole correction) then relaxed it for up to 12 steps, towards 0.12 eV/Å. Atoms tagged 0 stayed where the potentials put them, and those tagged 2 moved as one body. The undoped stacks' and crystalline oxides' values were calculated beforehand in the DFT code, with the same PAW files. A threshold shift is the vacuum step of a blank, which is the same stack with a layer of HfO₂, less this stack's.", "check_against_measurements": "This method missed its check: for six elements, differences between mean shifts were 0.32 V off, where 0.25 was allowed and predicting no change gives 0.44. That supports a large change's direction, and not its size. The other quantities are unchecked. No measured shift was compared for Cs.", "limits": "There is no silicon channel, gate metal or fixed charge, and the layer was put at the interface by hand. The potentials have no explicit long-range electrostatics. PET-MAD's energies favour large dipoles more than r²SCAN's do, so it probably exaggerates differences between layers. The slab's free faces can set its gap. The melt's height is fixed by an assumed volume for each oxide, which the added thickness mostly repeats.", "note": "This is one small glass. Its step scatters from glass to glass by 0.6 to 1.2 V, depending on the layer, so only the mean of many is a prediction. A state's shares are as the DFT code divides it among the atoms, and another division would give other shares.", "zero_of_the_shifts": "The blank only adds HfO₂ to HfO₂, which should shift nothing, yet its vacuum step lies 0.26 ± 0.05 V from that of the stack with no layer, for an unknown cause. So the zero of these shifts is unsure by about that much, and those from the blank were mostly more negative than the measured ones.", "threshold_shift_of_all_cells_V": {"mean": -0.837, "standard_error": 0.093, "cells": 128, "mean_from_the_stack_with_no_layer": -0.572}, "r2SCAN": {"vacuum_step_hafnia_less_silica_eV": -1.855, "slab_gap_eV": 3.749, "highest_filled_state_shares": {"O": 0.93, "Si": 0.0, "Hf": 0.05, "Ta": 0.02, "Cs": 0.0}, "lowest_empty_state_shares": {"O": 0.37, "Si": 0.0, "Hf": 0.29, "Ta": 0.34, "Cs": 0.0}, "threshold_shift_V": 0.467, "largest_force_left_eV_per_angstrom": 0.043, "dopants": {"Cs": {"effective_coordination_number": 8.46, "oxygen_bond_angstrom": 3.323, "share_of_its_oxygens_on_Si": 0.45, "share_of_its_oxygens_on_Hf": 0.4}, "Ta": {"effective_coordination_number": 4.75, "oxygen_bond_angstrom": 1.929, "share_of_its_oxygens_on_Si": 0.21, "share_of_its_oxygens_on_Hf": 0.58}}, "Si_O_Si_bridges": 43, "oxygens_on_one_Si": 10, "O_O_bonds": 0}, "structure_from_the_learned_potentials": {"cell_angstrom": [10.5, 10.5, 30.0], "elements": "O O O Si O O Si Si O O O O O O Si O O Si Si O O O Si O O Si Si Si Si O O O Si Si O O O O O O O O O Si O Si O O O O O O Si Si Si O Si O Si O Si O O Si O Si Si O O O O O O O Hf O O O Hf O O O Hf O O O O Hf Hf Hf O Hf Hf Hf O Hf Hf O Hf O Hf Hf O O O Hf Hf O O O O O Hf O O O Hf O O O Hf Hf O Hf O Hf Hf O O O O O O O O O Hf O O O O O O O O Ta O O Ta O O Ta Cs O Ta Ta O O O Cs O O O Ta O O O O", "tags": "001010111011001110000110000011110101011110001100110011000111111100001100212122211211121222112121112111212212211112122212222121111112221122221212111111111111111111111111", "positions_angstrom": [[1.993, 1.491, 8.965], [4.124, 2.274, 7.568], [5.105, 10.023, 16.448], [9.264, 4.665, 6.044], [8.007, 0.849, 10.377], [5.684, 2.677, 5.537], [4.549, 9.999, 9.635], [3.864, 4.18, 11.185], [8.818, 3.316, 9.77], [8.797, 4.752, 7.598], [7.121, 8.247, 12.286], [0.876, 5.765, 9.828], [2.145, 7.383, 8.028], [10.11, 0.345, 8.72], [6.567, 5.385, 10.592], [9.315, 7.994, 13.797], [3.555, 3.614, 9.723], [0.971, 0.713, 7.958], [4.201, 2.12, 5.962], [4.209, 0.537, 5.6], [8.827, 8.846, 6.053], [4.424, 2.977, 12.104], [8.679, 10.322, 9.316], [0.707, 1.694, 6.675], [6.186, 9.282, 6.033], [2.077, 8.446, 6.795], [9.853, 7.606, 6.363], [4.667, 9.713, 6.421], [4.67, 1.378, 11.914], [5.834, 9.208, 10.216], [10.446, 4.008, 11.576], [6.575, 4.532, 9.219], [0.854, 7.152, 8.993], [8.897, 3.679, 11.345], [7.365, 2.613, 7.667], [5.068, 5.294, 11.22], [4.688, 10.034, 8.009], [3.185, 9.338, 10.203], [3.584, 10.107, 18.552], [0.866, 8.315, 10.157], [2.181, 8.716, 12.642], [10.065, 7.369, 7.99], [2.804, 2.816, 5.389], [7.881, 3.848, 8.585], [4.594, 0.981, 10.333], [7.788, 1.042, 11.976], [1.689, 9.894, 7.4], [1.978, 3.761, 7.666], [0.508, 6.309, 12.482], [6.89, 6.868, 10.11], [3.549, 8.567, 6.12], [7.71, 10.076, 8.057], [5.998, 8.329, 19.834], [0.965, 5.264, 11.395], [2.926, 2.761, 8.535], [8.186, 3.61, 5.371], [1.425, 3.113, 6.281], [8.545, 8.909, 10.13], [8.093, 8.919, 13.431], [8.502, 10.391, 12.836], [7.117, 8.346, 10.672], [8.463, 2.471, 12.327], [6.209, 1.097, 12.39], [1.824, 9.207, 11.126], [9.304, 6.249, 5.627], [7.235, 2.443, 6.045], [7.643, 9.903, 6.446], [7.726, 0.898, 5.754], [7.759, 4.852, 11.581], [2.511, 4.842, 11.74], [0.268, 4.088, 5.71], [0.856, 7.983, 5.812], [8.45, 4.859, 24.577], [9.534, 10.238, 18.831], [1.905, 3.106, 24.201], [3.487, 5.969, 18.755], [8.447, 1.359, 24.573], [0.434, 10.107, 22.816], [9.82, 8.356, 23.102], [4.027, 1.381, 20.992], [8.196, 0.345, 16.518], [0.432, 3.108, 22.814], [2.662, 5.667, 16.82], [8.743, 5.819, 15.392], [9.442, 4.854, 21.003], [3.157, 10.114, 22.618], [9.668, 8.469, 20.881], [1.906, 10.107, 24.203], [1.906, 6.605, 24.197], [7.157, 6.606, 24.205], [3.587, 0.663, 12.862], [8.064, 2.989, 20.579], [4.572, 8.359, 23.099], [0.512, 8.657, 19.412], [3.2, 8.359, 24.569], [8.18, 10.14, 20.442], [7.929, 6.299, 20.572], [0.273, 1.485, 17.108], [7.153, 3.106, 24.202], [9.62, 1.329, 20.914], [5.329, 4.972, 18.488], [10.371, 6.353, 14.362], [0.757, 1.358, 24.629], [1.059, 6.725, 19.063], [3.2, 4.856, 24.567], [9.82, 1.357, 23.102], [8.015, 6.353, 17.045], [6.009, 8.36, 24.629], [5.682, 3.106, 22.811], [1.408, 1.767, 14.357], [1.282, 0.089, 19.903], [2.655, 3.882, 15.618], [3.29, 3.22, 20.432], [3.159, 6.608, 22.613], [0.172, 10.066, 14.83], [5.684, 6.608, 22.815], [4.567, 1.356, 23.102], [0.759, 4.86, 24.627], [4.572, 5.161, 16.658], [8.408, 10.107, 22.618], [7.155, 10.107, 24.201], [9.818, 4.857, 23.102], [8.45, 8.357, 24.575], [2.727, 6.42, 20.497], [0.759, 8.354, 24.628], [0.172, 4.881, 19.234], [3.182, 10.133, 20.451], [4.497, 3.242, 18.911], [6.477, 7.564, 16.73], [7.068, 4.72, 17.541], [6.906, 4.59, 20.37], [8.407, 6.607, 22.619], [0.434, 6.606, 22.807], [6.008, 4.857, 24.626], [7.09, 1.297, 20.43], [1.661, 4.754, 20.632], [4.571, 4.857, 23.097], [6.006, 1.356, 24.628], [3.153, 3.102, 22.614], [3.199, 1.358, 24.577], [4.24, 4.956, 21.018], [8.404, 3.11, 22.617], [4.603, 8.527, 20.676], [5.686, 10.108, 22.809], [3.47, 7.651, 16.79], [6.858, 9.394, 16.555], [2.057, 8.367, 20.681], [1.588, 2.584, 19.438], [9.982, 10.04, 16.519], [1.171, 9.323, 17.415], [9.423, 3.073, 19.039], [1.023, 3.11, 15.687], [4.452, 7.283, 13.794], [6.668, 9.44, 18.832], [3.217, 9.406, 16.822], [0.141, 1.504, 19.096], [7.08, 9.192, 14.676], [0.066, 4.198, 14.633], [8.985, 8.43, 16.825], [5.894, 2.866, 15.284], [1.438, 6.58, 15.495], [6.197, 6.805, 19.325], [2.789, 9.874, 15.052], [1.829, 0.075, 13.53], [7.164, 8.341, 20.986], [9.032, 6.24, 18.878], [0.94, 4.394, 17.423], [1.148, 0.126, 11.665]]}, "structure_after_r2SCAN": {"cell_angstrom": [10.5, 10.5, 30.0], "elements": "O O O Si O O Si Si O O O O O O Si O O Si Si O O O Si O O Si Si Si Si O O O Si Si O O O O O O O O O Si O Si O O O O O O Si Si Si O Si O Si O Si O O Si O Si Si O O O O O O O Hf O O O Hf O O O Hf O O O O Hf Hf Hf O Hf Hf Hf O Hf Hf O Hf O Hf Hf O O O Hf Hf O O O O O Hf O O O Hf O O O Hf Hf O Hf O Hf Hf O O O O O O O O O Hf O O O O O O O O Ta O O Ta O O Ta Cs O Ta Ta O O O Cs O O O Ta O O O O", "tags": "001010111011001110000110000011110101011110001100110011000111111100001100212122211211121222112121112111212212211112122212222121111112221122221212111111111111111111111111", "positions_angstrom": [[1.993, 1.491, 8.965], [4.124, 2.274, 7.568], [5.392, 10.211, 16.291], [9.264, 4.665, 6.044], [8.01, 0.91, 10.317], [5.684, 2.677, 5.537], [4.602, 10.005, 9.631], [3.924, 4.193, 11.15], [8.838, 3.356, 9.769], [8.797, 4.752, 7.598], [7.299, 8.27, 12.272], [0.91, 5.742, 9.78], [2.145, 7.383, 8.028], [10.11, 0.345, 8.72], [6.585, 5.427, 10.562], [9.599, 8.154, 13.683], [3.591, 3.616, 9.7], [0.971, 0.713, 7.958], [4.201, 2.12, 5.962], [4.209, 0.537, 5.6], [8.827, 8.846, 6.053], [4.579, 3.014, 12.038], [8.683, 10.35, 9.296], [0.707, 1.694, 6.675], [6.186, 9.282, 6.033], [2.077, 8.446, 6.795], [9.853, 7.606, 6.363], [4.667, 9.713, 6.421], [4.79, 1.412, 11.853], [5.882, 9.217, 10.248], [10.464, 4.059, 11.585], [6.58, 4.545, 9.211], [0.854, 7.152, 8.993], [8.918, 3.745, 11.333], [7.365, 2.613, 7.667], [5.079, 5.36, 11.174], [4.688, 10.034, 8.009], [3.246, 9.335, 10.199], [3.926, 10.315, 18.404], [0.904, 8.318, 10.154], [2.233, 8.764, 12.635], [10.065, 7.369, 7.99], [2.804, 2.816, 5.389], [7.881, 3.848, 8.585], [4.682, 1.003, 10.28], [7.865, 1.095, 11.917], [1.689, 9.894, 7.4], [1.978, 3.761, 7.666], [0.645, 6.394, 12.361], [6.94, 6.901, 10.081], [3.549, 8.567, 6.12], [7.71, 10.076, 8.057], [6.408, 8.536, 19.708], [1.029, 5.259, 11.344], [2.926, 2.761, 8.535], [8.186, 3.61, 5.371], [1.425, 3.113, 6.281], [8.601, 8.945, 10.111], [8.327, 9.006, 13.331], [8.684, 10.465, 12.698], [7.189, 8.368, 10.66], [8.484, 2.535, 12.309], [6.301, 1.081, 12.369], [1.875, 9.215, 11.106], [9.304, 6.249, 5.627], [7.235, 2.443, 6.045], [7.643, 9.903, 6.446], [7.726, 0.898, 5.754], [7.768, 4.904, 11.565], [2.548, 4.785, 11.72], [0.268, 4.088, 5.71], [0.856, 7.983, 5.812], [8.894, 5.087, 24.438], [9.93, 10.467, 18.711], [2.35, 3.334, 24.062], [3.842, 6.121, 18.606], [8.892, 1.588, 24.434], [0.879, 10.336, 22.677], [10.265, 8.585, 22.963], [4.446, 1.603, 20.855], [8.476, 0.534, 16.441], [0.877, 3.337, 22.675], [3.042, 5.827, 16.65], [9.092, 6.025, 15.317], [9.872, 5.081, 20.876], [3.602, 10.342, 22.479], [10.084, 8.702, 20.759], [2.351, 10.336, 24.064], [2.351, 6.834, 24.058], [7.602, 6.835, 24.066], [3.7, 0.697, 12.771], [8.484, 3.212, 20.445], [5.017, 8.587, 22.96], [0.939, 8.879, 19.304], [3.645, 8.587, 24.43], [8.594, 10.362, 20.326], [8.352, 6.516, 20.45], [0.636, 1.687, 17.007], [7.598, 3.335, 24.063], [10.047, 1.563, 20.786], [5.708, 5.179, 18.34], [10.7, 6.547, 14.265], [1.202, 1.586, 24.49], [1.455, 6.944, 18.98], [3.645, 5.085, 24.428], [10.265, 1.586, 22.963], [8.371, 6.572, 16.959], [6.454, 8.589, 24.49], [6.127, 3.334, 22.672], [1.646, 1.919, 14.251], [1.694, 0.318, 19.806], [3.004, 4.048, 15.442], [3.716, 3.437, 20.292], [3.604, 6.837, 22.474], [0.374, 10.25, 14.754], [6.129, 6.837, 22.676], [5.012, 1.585, 22.963], [1.204, 5.088, 24.488], [4.953, 5.323, 16.506], [8.853, 10.336, 22.479], [7.6, 10.336, 24.062], [10.263, 5.086, 22.963], [8.895, 8.586, 24.436], [3.142, 6.633, 20.363], [1.204, 8.583, 24.489], [0.594, 5.097, 19.116], [3.603, 10.359, 20.307], [4.928, 3.433, 18.784], [6.792, 7.749, 16.666], [7.46, 4.912, 17.446], [7.334, 4.811, 20.291], [8.852, 6.836, 22.48], [0.879, 6.835, 22.668], [6.453, 5.085, 24.487], [7.513, 1.515, 20.327], [2.077, 4.969, 20.525], [5.016, 5.085, 22.958], [6.451, 1.585, 24.489], [3.598, 3.331, 22.475], [3.644, 1.587, 24.438], [4.667, 5.182, 20.871], [8.849, 3.339, 22.478], [5.023, 8.742, 20.552], [6.131, 10.337, 22.67], [3.813, 7.828, 16.693], [7.127, 9.578, 16.463], [2.487, 8.591, 20.553], [2.012, 2.822, 19.288], [10.244, 10.24, 16.472], [1.498, 9.522, 17.315], [9.838, 3.298, 18.913], [1.363, 3.296, 15.552], [4.644, 7.489, 13.642], [7.038, 9.656, 18.696], [3.511, 9.575, 16.689], [0.564, 1.731, 18.982], [7.371, 9.324, 14.604], [0.377, 4.388, 14.538], [9.325, 8.609, 16.765], [6.352, 3.059, 15.176], [1.824, 6.75, 15.329], [6.606, 7.007, 19.216], [2.986, 9.982, 14.95], [1.942, 0.173, 13.452], [7.578, 8.568, 20.852], [9.437, 6.446, 18.757], [1.334, 4.608, 17.295], [1.237, 0.165, 11.61]]}, "run_times": ["melt and quench of 2 cells with the learned potential PET-MAD, 64 runs (168 atoms): 2,110 to 6,771 s each on 4 vCPUs (AMD EPYC, Intel Xeon).", "r²SCAN relaxation, 128 runs (168 atoms): 144 to 1,174 s each on 16 vCPUs (AMD EPYC, Intel Xeon).", "HSE06 single point, 4 runs (168 atoms): 467 to 1,101 s each on 16 vCPUs (AMD EPYC)."]}